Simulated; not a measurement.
{"formula": "Ca3Ga3NbSi2O14", "space_group": "P321", "property": "spin–orbit splittings at the band edges", "method": {"name": "r²SCAN with spin–orbit coupling", "program": "dft", "known_error": "In our tests on 11 semiconductors with no atom heavier than tellurium, r²SCAN's split-off energies were typically 5% under the measured ones (in Carrier and Wei, arXiv:cond-mat/0403409), while its gaps are usually too narrow, and its spin splittings have had only one test against measurement (Sakano et al., arXiv:1205.3005)."}, "notes": ["The bands, and so the gap, were made self-consistent with spin–orbit coupling, with no atom moved.", "Coordinates of k are in the reciprocal axes of the conventional cell.", "The remaining notes are on the crystal's structure and ground state.", "In a wide-gap oxide of Ti, V, Nb, Ta, Mo or W, the gap in r²SCAN is typically 0 to 15% below the measured edge of absorption, by our tests."], "structure": {"cell": {"a": 8.097, "c": 4.98}, "sites": [["Ca", "3e", 0.4236, 0, 0], ["Ga", "3f", 0.7455, 0, 0.5], ["Nb", "1a", 0, 0, 0], ["Si", "2d", "1/3", "2/3", 0.4488], ["O", "2d", "1/3", "2/3", 0.7695], ["O", "6g", 0.0833, 0.225, 0.763], ["O", "6g", 0.1553, 0.6792, 0.3097]], "relaxed_in": "r²SCAN", "starting_structure": "a calculated one from the Materials Project"}, "values": {"r²SCAN_gap_without_the_coupling_eV": 4.22, "r²SCAN_gap_with_the_coupling_eV": 4.21, "valence_top_at": "near k = (0, 0, 0.33)", "conduction_bottom_at": "Γ", "valence_spin_splitting_meV": 11, "conduction_spin_splitting_meV": 0, "conduction_spin_splitting_coefficient_α_eV_Å": "under 0.05"}, "ground_state": {"method": "r²SCAN", "program": "dft", "energy_above_hull_meV_per_atom": 10, "magnetic_order": "none"}, "notes_on_the_results": {"notes": ["Without the coupling, neither edge is a threefold level that lies clear of the other bands, so no split-off energy is given.", "Spins at the valence edge: the band's two branches lie 11 meV apart, with their spins along [0 0 1]. The edge is a valley away from the k-points at which time reversal makes them meet, so it has no linear coefficient.", "Spins at the conduction edge: the band's two branches lie within 1 meV of each other. Near Γ they have no splitting that is linear in k, or one with a coefficient under 0.05 eV Å. The fit gives about 0.016, which is too small to be resolved here."]}, "run_times": {"this_property": ["r²SCAN+SOC single point with band energies (23 atoms, 36 k-points, with a search for the band edges over many further k-points): 85 s on 16 vCPUs (AMD EPYC)."]}}